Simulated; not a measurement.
{"formula": "CsPuBr2Cl6", "space_group": "P-1", "property": "orbital make-up of the electronic states", "method": {"name": "r²SCAN+U (U = 1 eV on Pu), with Löwdin's projections of the states", "program": "dft", "known_error": "We haven't tested it with a U on an f shell, and without a U another choice of orbitals often changes a share by 10 to 60% of itself, and typically moves a centre by 0.1 eV, or by 0.3 for an early metal's d and 0.7 for a metal's p."}, "notes": ["The DFT code projects the states on free atoms' orbitals, made orthogonal by Löwdin's method, and our own script averages over energy, so counts and shares are approximate.", "A shell's centre is the mean energy of the middle 80% of its filled states, over all its element's atoms, and its marks are the means around their 10% and 90% points. Its count includes its share of the bonds, so a formally empty shell has one too.", "Energies are from the valence-band top, and states are counted down to −12 eV, or −17 for Cs 5p, Pu 6d, Br 4p and Cl 3p. A shell may have gaps between its marks, so its centre is a mean and needn't be a level. Weight in a distant band can pull a mark far out, and the centre too.", "The U lowers the filled states of the shell that it acts on and raises the empty ones, so these figures depend on its size.", "In reality the 5f states of Pu are much changed by spin–orbit coupling and by correlation, which are left out, so their figures are only a rough guide.", "The shares of the highest filled and the lowest empty state are means over any states that are degenerate with them. Those within 0.3 eV can differ, since a flatter band nearby can outweigh that state.", "The rest of the states lies in shells that aren't named, such as most elements' outer s, or in no orbital, as between the atoms. Most metals' empty p shells aren't projected on, so their neighbours' counts and shares take in part of that weight.", "The empty d shell of Cs isn't projected on, so the other atoms' shares take in part of that weight.", "The d shell of Pu is wide enough to take in part of the neighbours' states, so its weight in the filled states can be too high.", "These states are calculated without spin–orbit coupling, which would split Br 4p and Cs 5p.", "The remaining notes are on the crystal's structure and ground state.", "With spin–orbit coupling a gap in r²SCAN+U is usually too narrow, so it needn't be nearer the real one than the gap without.", "r²SCAN+U can choose the wrong magnetic order, or give one to a crystal that really has none."], "caution": "The crystal's structure or ground state is in some doubt; see the notes after the results.", "structure": {"cell": {"a": 6.949, "b": 7.295, "c": 7.505, "alpha": 83.56, "beta": 84.19, "gamma": 71.9}, "sites": [["Cs", "1a", 0, 0, 0], ["Pu", "1f", 0.5, 0, 0.5], ["Br", "2i", 0.1504, 0.4384, 0.0739], ["Cl", "2i", 0.1306, 0.1805, 0.5514], ["Cl", "2i", 0.4239, 0.8256, 0.2586], ["Cl", "2i", 0.4542, 0.7349, 0.7369]], "relaxed_in": "r²SCAN+U (U = 1 eV on Pu)", "starting_structure": "a calculated one from the Alexandria database"}, "values": {"filled_shells": {"Cs 5p": {"electrons_per_atom": 6.0, "centre_eV": -6.49, "lower_mark_eV": -6.6, "upper_mark_eV": -6.3}, "Pu 6d": {"electrons_per_atom": 2.4, "centre_eV": null, "lower_mark_eV": null, "upper_mark_eV": -2.2}, "Pu 5f": {"electrons_per_atom": 4.8, "centre_eV": -2.25, "lower_mark_eV": -2.8, "upper_mark_eV": -1.1}, "Br 4p": {"electrons_per_atom": 5.0, "centre_eV": -1.77, "lower_mark_eV": -4.4, "upper_mark_eV": 0.0}, "Cl 3p": {"electrons_per_atom": 5.3, "centre_eV": -1.81, "lower_mark_eV": -3.0, "upper_mark_eV": -0.9}}, "shares_within_0.3_eV_of_the_valence_band_top_percent": {"Br 4p": 90, "Cl 3p": 9, "Pu 5f": 1, "the rest": 1}, "shares_within_0.3_eV_of_the_conduction_band_bottom_percent": {"Pu 5f": 70, "Cl 3p": 28, "Br 4p": 1, "the rest": 2}, "shares_of_the_highest_filled_state_percent": {"Br 4p": 85, "Cl 3p": 13, "Pu 5f": 2}, "shares_of_the_lowest_empty_state_percent": {"Pu 5f": 64, "Cl 3p": 32, "Br 4p": 1, "the rest": 3}, "other_spins_edge_below_the_valence_band_top_eV": 0.02, "other_spins_edge_above_the_conduction_band_bottom_eV": 0.83, "top_and_bottom_have_opposite_spins": false}, "ground_state": {"method": "r²SCAN+U", "program": "dft", "energy_above_hull_meV_per_atom": 71, "magnetic_order": "ferromagnetic", "kind_of_order_is_decided_in_this_method": false}, "notes_on_the_results": {"notes": ["Part of Pu 6d lies far down, among the s bands, which pull its lower mark down to −14.2 eV, and can pull its centre too, which comes out at −5.39 eV, so neither is given as a value.", "The highest energy at which Cs 5p holds most of the states is −6.43 eV, and the next band begins 1.95 eV above that.", "The remaining notes are on the crystal's structure and ground state.", "The ground state's moments on plutonium are the spins alone, without the orbital moments that spin–orbit coupling brings. The real moments on plutonium, and their order, may be quite different, or they may vanish.", "The magnetic order is undecided, since the lowest states are too close to rank with confidence.", "The gap depends on the order: in r²SCAN+U and on the same k-points, another state, with opposed spins and no net moment, has a gap that is 0.08 eV wider.", "The electrons with a U may settle in several states, and this is the lowest that a search found in this cell."]}, "run_times": {"this_property": ["r²SCAN+U single point with density of states (10 atoms, 100 k-points, 576-point k-mesh for the density of states, spin-polarised): 73 s on 16 vCPUs (AMD EPYC)."]}}